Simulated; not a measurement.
{"formula": "Nb3Si2", "space_group": "P4/mbm", "property": "vacancy", "of": {"defect": "Nb vacancy", "site": ["Nb", "2a", 0, 0, 0], "charge": 0}, "method": {"name": "r²SCAN supercell, relaxed in a fixed cell", "program": "dft", "known_error": "In 25 pure metals the vacancy's energy was 0.3 eV from the measured one on average and up to 1.1 eV off; no alloy or metallic compound was checked, and of magnetic compounds only two oxides, whose O vacancies were 0.3 and 0.9 eV too high."}, "notes": ["It is in a supercell of 60 atoms that repeats every 9.5 Å.", "In the compound the chemical potential of Nb is at most its element's, and wherever it is lower, the vacancy costs less by as much.", "An element's sites are numbered in the order in which the structure lists them."], "values": {"formation_energy_with_its_atom_put_in_its_element_eV": 2.38, "the_same_with_no_atom_moved_eV": 2.61, "element_as": "bcc Nb (space group Im-3m)", "change_of_net_moment_muB": 0.0}, "structure": {"cell": {"a": 6.732, "c": 3.502}, "sites": [["Nb", "2a", 0, 0, 0], ["Nb", "4h", 0.1718, 0.6718, 0.5], ["Si", "4g", 0.3729, 0.8729, 0]], "relaxed_in": "r²SCAN", "starting_structure": "a calculated one from the Materials Project"}, "ground_state": {"method": "r²SCAN", "program": "dft", "energy_above_hull_meV_per_atom": 16, "magnetic_order": "none"}, "notes_on_the_results": {"notes": ["Of the sites that DFT relaxed, the cheapest is Nb1.", "Relaxing moves the nearest atoms: 4 Si by 0.12 Å inwards on average; 8 Nb by 0.03 Å outwards on average.", "The final run's finer k-points lowered the vacancy's energy by 0.15 eV, which is included. A learned potential (PET-OMat) gave DFT its first guesses, and found no other low minimum by pushing the atoms around this vacancy. Also relaxed: Nb2, 0.24 eV higher (its largest move is Si's 0.19 Å). That comparison is only on the relaxation's coarser k-points."]}, "run_times": {"this_property": ["The learned potential PET-OMat, relaxations of a supercell with a vacancy (59 atoms, 2 defect positions): 38 s on 16 vCPUs (AMD EPYC).", "r²SCAN relaxation in a fixed cell, 3 runs (3×3×3 k-mesh): from 18 s (60 atoms, 4 steps) to 43 s (59 atoms, 6 steps) on 16 vCPUs (AMD EPYC), summing to 83 s.", "r²SCAN single point, 7 runs (59 atoms): from 14 s (3×3×3 k-mesh) to 76 s (3×3×3 k-mesh, spin-polarised) on 16 vCPUs (AMD EPYC), summing to 4.7 min.", "r²SCAN single point, 2 runs (10 atoms): 8 s (162 k-points) and 17 s (900 k-points) on 4 vCPUs (AMD EPYC).", "Together these used 1.8 vCPU-hours.", "Its runs, timed or not, include those on the perfect crystal, but not any shared ones behind its element's energy."]}}